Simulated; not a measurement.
{"formula": "K3GdBr3Cl3", "space_group": "R3", "property": "refractive index and optical absorption", "method": {"name": "r²SCAN+rVV10 by independent particles, moved to HSE06's gap, without excitons, local fields, phonons or spin–orbit coupling", "program": "dft", "known_error": "We have no test on magnets, and in our tests on 54 other crystals with direct gaps over 1.2 eV, it missed the refractive index measured below the gap by 3% on average."}, "notes": ["In a magnet one shift for all transitions is crude, and those within an ion's own shell, which colour many such crystals, are missing. r²SCAN+rVV10 misplaces the f levels of Gd, so the transitions from or to them are unreliable.", "The onsets rest on HSE06's gap, which is too narrow in such halides, and leave out excitons, which lower a real edge and so take back part of that error. In our tests on five, that gap lay from 1.5 eV under the measured edge of absorption to 0.3 above it.", "Coordinates of k are in the reciprocal axes of the conventional cell.", "The remaining notes are on the crystal's structure and ground state.", "The gap of a halide in r²SCAN+rVV10 is typically 25 to 35% too narrow, by our tests.", "r²SCAN+rVV10 can choose the wrong magnetic order, or give one to a crystal that really has none."], "caution": "The crystal's structure or ground state is in some doubt; see the notes after the results.", "structure": {"cell": {"a": 7.838, "c": 19.457}, "sites": [["K", "3a", 0, 0, 0], ["K", "3a", 0, 0, 0.2301], ["K", "3a", 0, 0, 0.501], ["Gd", "3a", 0, 0, 0.7081], ["Br", "9b", 0.006, 0.396, 0.4531], ["Cl", "9b", 0.0731, 0.685, 0.2907]], "relaxed_in": "r²SCAN+rVV10", "starting_structure": "a calculated one, made by putting other elements into a structure from the Materials Project or the Crystallography Open Database and relaxing it with the learned potential PET-OMat"}, "values": {"refractive_index_at_long_wavelengths": 1.59, "electronic_permittivity": 2.53, "refractive_index_at_589_nm": 1.61, "refractive_index_at_589_nm_by_polarisation": {"across c": 1.61, "along c": 1.6}, "birefringence_at_long_wavelengths": 0.006, "birefringence_at_589_nm": 0.006, "abbe_number": 49, "onset_of_direct_absorption_at_1_per_μm_eV": 6.05, "onset_above_band_gap_eV": 0.06, "onset_of_direct_absorption_at_10_per_μm_eV": 7.23, "direct_absorption_at_589_nm_per_μm": 0, "efficiency_of_an_ideal_solar_cell_0.5_μm_thick_by_direct_absorption_percent": 0.0}, "ground_state": {"method": "r²SCAN+rVV10", "program": "dft", "energy_above_hull_meV_per_atom": 46, "magnetic_order": "ferromagnetic", "kind_of_order_is_decided_in_this_method": false}, "notes_on_the_results": {"notes": ["Every transition is moved up by 2.01 eV, which makes the least direct gap 6.00 eV, as in HSE06. That is also its band gap, to within 0.02 eV.", "The transition across r²SCAN+rVV10's least direct gap, at a point near k = (0, 0, 0.67), is forbidden or nearly so: its Kane energy 2|p|²/m is under 0.01 eV. The first transition at that point whose mean Kane energy is 1 eV or more lies 1.21 eV higher.", "The polarisations' onsets lie close together: their spread, from where one reaches 1 per μm to where all do, is 0.01 eV.", "Up to 13 eV, the mean ε₂, smoothed by 0.1 eV, has peaks of 0.30 at 6.2 eV, 2.3 at 8.1 eV and 3.6 at 10.3 eV.", "The remaining notes are on the crystal's structure and ground state.", "The magnetic order is undecided, since the lowest states are too close to rank with confidence. The spins lie 7.8 Å or more apart and hardly couple, so they would be paramagnetic at all but the lowest temperatures."]}, "run_times": {"this_property": ["HSE06 single point with band energies (10 atoms, 16 k-points, bands at 5 k-points, spin-polarised): 35 s on 16 vCPUs (Intel Xeon 6975P-C).", "r²SCAN+rVV10 single point with independent-particle optics (10 atoms, 128 k-points, 119 bands, k·p interpolation between the k-points, spin-polarised): 39 s on 16 vCPUs (Intel Xeon).", "r²SCAN+rVV10 single point with independent-particle optics (10 atoms, 128 k-points, 1 k-point for the optics, 40 empty bands, spin-polarised): 84 s on 16 vCPUs (Intel Xeon).", "Together these used 42 vCPU-minutes."]}}